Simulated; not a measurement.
{"material": "CuTe on AlN(000-1)", "family": "contacts to nitride semiconductors", "design": {"semiconductor": "AlN", "face": "(000-1)", "contact": "CuTe"}, "name": "CuTe on AlN(000-1)", "semiconductor": "AlN", "semiconductor_face": "(000-1)", "contact": "CuTe", "contact_structure": "relaxed from COD 1526237", "contact_space_group": "Pmmn", "spin": "none, so any magnetic order is left out", "terminating_element": null, "segregated_element": null, "method": "Periodic cells of alternating semiconductor and contact, each with two interfaces and its own orientation of the contact, which takes the strain. The learned potential PET-MAD chose each cell's endings and arrangement. Our DFT code then relaxed all but the semiconductor's middle in r²SCAN (PAW, 480 eV). A barrier joins r²SCAN's Fermi level to the bulk's HSE06 band edges through the electrostatic potential in that middle, with spin–orbit coupling in the valence edge. It is the named face's, and the interface energy is the mean of that face's and the opposite one's. The interface energy is against the bulk semiconductor and the strained contact, whose strain energy is the learned potential's, at the chemical potentials given, which are in the middle of any range that is left free, and against the pure element for any added atoms. That with no reservoir has each cell at the potentials that favour it least, of those that the two crystals allow. A relaxation has settled once its forces are under 0.12 eV/Å and the next step promises under 0.03 eV, or once they are under 0.35 eV/Å and two steps have gained under 0.03 eV.", "check_against_measurements": {"summary": "This method failed its comparison with measurements on such contacts. Against published electron barriers of 13 contacts on GaN and AlN, it was 1.16 eV off (root mean square), though studies of n-type and p-type layers differ by more than that among themselves. Within one study, the difference between two contacts was 1.00 eV off, which is worse than the 0.42 eV of predicting none. AlGaN₂, BN, most compounds and interface energies are unchecked. That comparison came before the search was made to favour stoichiometric faces, and a rerun of most of its cases was still worse than predicting none. The calculated gaps of GaN and AlN are 3.15 and 5.61 eV, against a measured 3.43 (Liu et al., MRS Proceedings) and 6.02 (Physical Review B 82, 075208, 2010). So these values are this method's, and aren't known to be a real contact's.", "properties": {}}, "notes": ["on this polar face the barrier is rough, as the potential's slope in the semiconductor's middle is followed in a straight line to the face", "every interface is clean and at 0 K; the search lets the outer 3 to 4 Å of each crystal mix, which for a reactive metal can take up most or all of the contact, as that may be only 11 Å thick", "the search is short and can miss the lowest arrangement, and the barriers have no image lowering or band bending", "the k-mesh is shifted to leave out the zone's centre, so states at a band's very edge aren't sampled; a negative barrier means that the Fermi level lies in the band, and its size is rough", "VASP supplied the band edges' small steps from the k-mesh to the true extrema, and the spin–orbit shift", "in choosing the cells, any more or less N than a stoichiometric face has was priced at whichever end of the semiconductor's range of chemical potentials favours it least", "the search could add or remove outer atoms, so the element that meets the contact needn't be the one that usually ends this face"], "caution": "Some of these results are doubtful; see the notes after them.", "electron_barrier_eV": 3.43, "hole_barrier_eV": 2.18, "hse06_band_gap_eV": 5.61, "interface_energy_J_per_m2": 1.76, "interface_energy_with_no_reservoir_J_per_m2": 1.78, "values_are": "means over the cells", "cells_without_a_result": 0, "barrier_standard_error_eV": 0.19, "barrier_standard_error_is": "from the 0.27 eV by which such a contact's cells usually scatter", "chemical_potentials_against_the_elements_eV": {"Al": -1.63, "N": -1.63, "Cu": -0.08, "Te": -0.08}, "cells": [{"contact_face": "(100)", "contact_strains_percent": [2.4, -3.3], "area_angstrom2": 58.5, "formula": "Al63Cu18N63Te17", "electron_barrier_eV": 3.51, "hole_barrier_eV": 2.1, "interface_energy_J_per_m2": 1.72, "rough_electron_barrier_at_the_opposite_face_eV": 2.05, "k_mesh": [4, 4, 1], "largest_force_eV_per_angstrom": 0.033, "relaxation_settled": true, "thickest_mixed_layer_angstrom": 0.0, "contact_atoms": 35, "contact_atoms_over_3.6_angstrom_from_the_semiconductors": 22, "structure_from_the_learned_potential": {"lattice_angstrom": [[6.212, 5.38, 0.0], [-7.765, 2.69, 0.0], [2.324, 0.791, 36.701]], "species": ["Te", "Te", "Cu", "Cu", "Cu", "Cu", "Cu", "Te", "Te", "Te", "Cu", "Te", "Al", "Al", "Al", "Al", "Al", "Al", "Al", "N", "N", "N", "N", "N", "N", "N", "Al", "Al", "Al", "Al", "Al", "Al", "Al", "N", "N", "N", "N", "N", "N", "N", "Al", "Al", "Al", "Al", "Al", "Al", "Al", "N", "N", "N", "N", "N", "N", "N", "Al", "Al", "Al", "Al", "Al", "Al", "Al", "N", "N", "N", "N", "N", "N", "N", "Al", "Al", "Al", "Al", "Al", "Al", "Al", "N", "N", "N", "N", "N", "N", "N", "Al", "Al", "Al", "Al", "Al", "Al", "Al", "N", "N", "N", "N", "N", "N", "N", "Al", "Al", "Al", "Al", "Al", "Al", "Al", "N", "N", "N", "N", "N", "N", "N", "Al", "Al", "Al", "Al", "Al", "Al", "Al", "N", "N", "N", "N", "N", "N", "N", "Al", "Al", "Al", "Al", "Al", "Al", "Al", "N", "N", "N", "N", "N", "N", "N", "Cu", "Cu", "Cu", "Cu", "Te", "Te", "Te", "Cu", "Te", "Te", "Cu", "Cu", "Cu", "Te", "Te", "Cu", "Cu", "Te", "Te", "Cu", "Cu", "Te", "Te"], "cartesian_positions_angstrom": [[0.638, 6.249, -15.82], [-2.562, 3.194, -15.882], [0.022, 3.533, -15.535], [3.458, 6.094, -15.35], [-1.727, 5.527, -15.159], [1.86, 4.691, -14.172], [-1.604, 2.683, -12.887], [-3.002, 4.862, -12.875], [1.024, 2.664, -12.876], [3.84, 5.641, -12.766], [-0.376, 4.883, -12.92], [0.078, 7.356, -12.434], [-1.555, 2.688, -10.248], [-3.104, 5.352, -10.233], [-1.49, 8.038, -10.234], [-4.712, 2.644, -10.201], [3.145, 5.392, -10.216], [1.521, 2.72, -10.212], [-0.006, 5.443, -10.256], [-1.488, 0.901, -9.68], [-3.134, 3.54, -9.701], [3.107, 3.583, -9.713], [-0.034, 3.636, -9.688], [1.582, 6.24, -9.627], [-6.209, 3.63, -9.621], [-1.58, 6.265, -9.64], [-1.53, 0.898, -7.738], [-3.114, 3.572, -7.744], [3.107, 3.586, -7.749], [-0.012, 3.605, -7.742], [1.561, 6.264, -7.712], [-1.56, 6.273, -7.721], [-6.213, 3.599, -7.708], [3.127, 5.374, -7.187], [-3.116, 5.366, -7.191], [-1.554, 2.691, -7.19], [1.547, 2.71, -7.186], [-4.66, 2.684, -7.178], [-0.003, 5.384, -7.17], [0.006, -0.004, -7.169], [-4.656, 2.689, -5.256], [-3.109, 5.375, -5.264], [-1.552, 2.69, -5.262], [-0.001, 5.379, -5.254], [0.001, -0.001, -5.253], [1.552, 2.697, -5.261], [3.113, 5.377, -5.261], [-6.21, 3.59, -4.696], [3.107, 3.585, -4.693], [-3.104, 3.584, -4.693], [-1.558, 6.274, -4.693], [-1.552, 0.898, -4.692], [-0.002, 3.585, -4.691], [1.556, 6.273, -4.695], [-6.212, 3.586, -2.781], [3.106, 3.586, -2.781], [-3.106, 3.586, -2.781], [-1.553, 6.276, -2.781], [-1.553, 0.897, -2.781], [0.0, 3.586, -2.781], [1.553, 6.276, -2.781], [-4.659, 2.69, -2.193], [-3.106, 5.38, -2.193], [-1.553, 2.69, -2.193], [0.0, 5.38, -2.193], [0.0, 0.0, -2.193], [1.553, 2.69, -2.193], [3.106, 5.38, -2.193], [-4.659, 2.69, -0.294], [-3.106, 5.38, -0.294], [-1.553, 2.69, -0.294], [0.0, 5.38, -0.294], [0.0, 0.0, -0.294], [1.553, 2.69, -0.294], [3.106, 5.38, -0.294], [-6.212, 3.586, 0.294], [3.106, 3.586, 0.294], [-3.106, 3.586, 0.294], [-1.553, 6.276, 0.294], [-1.553, 0.897, 0.294], [0.0, 3.586, 0.294], [1.553, 6.276, 0.294], [-6.212, 3.586, 2.193], [3.106, 3.586, 2.193], [-3.106, 3.586, 2.193], [-1.553, 6.276, 2.193], [-1.553, 0.897, 2.193], [0.0, 3.586, 2.193], [1.553, 6.276, 2.193], [-4.659, 2.69, 2.781], [-3.106, 5.38, 2.781], [-1.553, 2.69, 2.781], [0.0, 5.38, 2.781], [0.0, 0.0, 2.781], [1.553, 2.69, 2.781], [3.106, 5.38, 2.781], [-4.659, 2.689, 4.675], [-3.104, 5.381, 4.684], [-1.549, 2.689, 4.68], [0.002, 5.377, 4.686], [0.003, -0.001, 4.686], [1.551, 2.688, 4.676], [3.105, 5.383, 4.68], [-6.205, 3.588, 5.277], [3.098, 3.587, 5.264], [-3.107, 3.581, 5.266], [-1.549, 6.274, 5.273], [-1.554, 0.897, 5.27], [0.003, 3.582, 5.283], [1.553, 6.281, 5.278], [3.087, 3.587, 7.155], [-3.11, 3.576, 7.156], [-1.554, 0.9, 7.169], [-1.535, 6.276, 7.178], [1.551, 6.276, 7.181], [-6.205, 3.59, 7.175], [0.004, 3.587, 7.19], [-3.121, 5.375, 7.71], [0.005, 0.013, 7.739], [3.105, 5.372, 7.756], [0.016, 5.373, 7.774], [-1.562, 2.696, 7.773], [-4.654, 2.695, 7.804], [1.557, 2.68, 7.808], [-3.078, 5.415, 9.565], [6.183, 5.369, 9.638], [3.107, 5.421, 9.652], [-1.512, 2.668, 9.673], [-4.681, 2.66, 9.712], [0.016, 5.371, 9.708], [1.519, 2.665, 9.725], [-1.555, 6.268, 10.105], [3.116, 3.58, 10.215], [-1.557, 0.896, 10.211], [-3.103, 3.635, 10.237], [-6.239, 3.547, 10.301], [1.567, 6.267, 10.273], [0.0, 3.577, 10.266], [-1.82, 6.403, 12.056], [1.917, 6.376, 12.165], [-1.585, 0.763, 12.187], [-0.122, 3.615, 12.175], [3.266, 3.714, 12.342], [-2.866, 3.976, 12.288], [-6.538, 3.051, 12.505], [-0.361, 1.635, 14.241], [-3.033, 1.367, 14.353], [-0.086, 4.227, 14.597], [2.403, 4.411, 15.121], [4.605, 5.082, 16.022], [1.365, 2.379, 16.068], [-3.785, 5.244, 15.855], [-0.637, 7.956, 15.805], [-0.344, 1.204, 17.729], [2.786, 3.868, 17.851], [0.043, 3.826, 17.908], [-2.976, 1.102, 17.887], [4.44, 5.12, 19.807], [1.398, 2.325, 19.609], [-3.86, 5.318, 19.879], [-0.741, 7.898, 19.889]]}, "structure_relaxed_in_r2scan": {"lattice_angstrom": [[6.212, 5.38, 0.0], [-7.765, 2.69, 0.0], [2.233, 0.815, 36.785]], "species": ["Te", "Te", "Cu", "Cu", "Cu", "Cu", "Cu", "Te", "Te", "Te", "Cu", "Te", "Al", "Al", "Al", "Al", "Al", "Al", "Al", "N", "N", "N", "N", "N", "N", "N", "Al", "Al", "Al", "Al", "Al", "Al", "Al", "N", "N", "N", "N", "N", "N", "N", "Al", "Al", "Al", "Al", "Al", "Al", "Al", "N", "N", "N", "N", "N", "N", "N", "Al", "Al", "Al", "Al", "Al", "Al", "Al", "N", "N", "N", "N", "N", "N", "N", "Al", "Al", "Al", "Al", "Al", "Al", "Al", "N", "N", "N", "N", "N", "N", "N", "Al", "Al", "Al", "Al", "Al", "Al", "Al", "N", "N", "N", "N", "N", "N", "N", "Al", "Al", "Al", "Al", "Al", "Al", "Al", "N", "N", "N", "N", "N", "N", "N", "Al", "Al", "Al", "Al", "Al", "Al", "Al", "N", "N", "N", "N", "N", "N", "N", "Al", "Al", "Al", "Al", "Al", "Al", "Al", "N", "N", "N", "N", "N", "N", "N", "Cu", "Cu", "Cu", "Cu", "Te", "Te", "Te", "Cu", "Te", "Te", "Cu", "Cu", "Cu", "Te", "Te", "Cu", "Cu", "Te", "Te", "Cu", "Cu", "Te", "Te"], "cartesian_positions_angstrom": [[0.663, 6.235, -15.839], [-2.525, 3.154, -15.82], [0.048, 3.588, -15.439], [3.575, 6.06, -15.266], [-1.719, 5.542, -15.192], [1.882, 4.754, -14.127], [-1.567, 2.742, -12.88], [-3.018, 4.87, -12.885], [1.061, 2.718, -12.879], [3.833, 5.738, -12.711], [-0.384, 4.927, -12.909], [0.079, 7.372, -12.44], [-1.556, 2.684, -10.311], [-3.104, 5.349, -10.262], [-1.494, 8.039, -10.262], [-4.714, 2.643, -10.237], [3.142, 5.4, -10.206], [1.52, 2.724, -10.226], [-0.013, 5.43, -10.299], [-1.487, 0.904, -9.663], [-3.134, 3.537, -9.701], [3.109, 3.587, -9.7], [-0.037, 3.629, -9.68], [1.57, 6.24, -9.628], [-6.208, 3.632, -9.622], [-1.582, 6.262, -9.641], [-1.527, 0.902, -7.755], [-3.113, 3.567, -7.773], [3.107, 3.584, -7.767], [-0.017, 3.604, -7.764], [1.554, 6.264, -7.734], [-1.561, 6.272, -7.745], [-6.213, 3.599, -7.732], [3.125, 5.377, -7.181], [-3.116, 5.363, -7.183], [-1.556, 2.692, -7.175], [1.545, 2.71, -7.177], [-4.662, 2.685, -7.171], [-0.006, 5.383, -7.161], [0.007, -0.004, -7.16], [-4.658, 2.689, -5.266], [-3.11, 5.374, -5.272], [-1.554, 2.691, -5.268], [-0.003, 5.379, -5.261], [0.001, -0.002, -5.26], [1.55, 2.697, -5.268], [3.112, 5.378, -5.27], [-6.21, 3.59, -4.688], [3.107, 3.586, -4.688], [-3.107, 3.585, -4.685], [-1.558, 6.274, -4.686], [-1.552, 0.898, -4.686], [-0.003, 3.586, -4.684], [1.556, 6.274, -4.689], [-6.212, 3.586, -2.781], [3.106, 3.586, -2.781], [-3.106, 3.586, -2.781], [-1.553, 6.276, -2.781], [-1.553, 0.897, -2.781], [0.0, 3.586, -2.781], [1.553, 6.276, -2.781], [-4.659, 2.69, -2.193], [-3.106, 5.38, -2.193], [-1.553, 2.69, -2.193], [0.0, 5.38, -2.193], [0.0, 0.0, -2.193], [1.553, 2.69, -2.193], [3.106, 5.38, -2.193], [-4.659, 2.69, -0.294], [-3.106, 5.38, -0.294], [-1.553, 2.69, -0.294], [0.0, 5.38, -0.294], [0.0, 0.0, -0.294], [1.553, 2.69, -0.294], [3.106, 5.38, -0.294], [-6.212, 3.586, 0.294], [3.106, 3.586, 0.294], [-3.106, 3.586, 0.294], [-1.553, 6.276, 0.294], [-1.553, 0.897, 0.294], [0.0, 3.586, 0.294], [1.553, 6.276, 0.294], [-6.212, 3.586, 2.193], [3.106, 3.586, 2.193], [-3.106, 3.586, 2.193], [-1.553, 6.276, 2.193], [-1.553, 0.897, 2.193], [0.0, 3.586, 2.193], [1.553, 6.276, 2.193], [-4.659, 2.69, 2.781], [-3.106, 5.38, 2.781], [-1.553, 2.69, 2.781], [0.0, 5.38, 2.781], [0.0, 0.0, 2.781], [1.553, 2.69, 2.781], [3.106, 5.38, 2.781], [-4.659, 2.688, 4.679], [-3.105, 5.38, 4.689], [-1.55, 2.688, 4.686], [0.002, 5.377, 4.692], [0.002, -0.002, 4.693], [1.551, 2.687, 4.68], [3.104, 5.383, 4.687], [-6.204, 3.587, 5.268], [3.099, 3.586, 5.256], [-3.108, 3.581, 5.26], [-1.55, 6.273, 5.268], [-1.554, 0.898, 5.263], [0.004, 3.581, 5.274], [1.553, 6.282, 5.272], [3.088, 3.584, 7.154], [-3.11, 3.577, 7.158], [-1.553, 0.9, 7.171], [-1.538, 6.274, 7.183], [1.551, 6.276, 7.182], [-6.203, 3.586, 7.174], [0.006, 3.585, 7.187], [-3.123, 5.374, 7.703], [0.007, 0.011, 7.72], [3.105, 5.37, 7.735], [0.015, 5.37, 7.756], [-1.56, 2.698, 7.753], [-4.653, 2.693, 7.795], [1.558, 2.676, 7.79], [-3.08, 5.41, 9.571], [6.181, 5.373, 9.626], [3.108, 5.416, 9.637], [-1.514, 2.668, 9.666], [-4.679, 2.66, 9.717], [0.011, 5.372, 9.697], [1.522, 2.667, 9.715], [-1.556, 6.274, 10.074], [3.115, 3.582, 10.2], [-1.561, 0.898, 10.166], [-3.093, 3.625, 10.221], [-6.242, 3.548, 10.281], [1.565, 6.263, 10.24], [0.004, 3.578, 10.24], [-1.839, 6.424, 12.029], [1.946, 6.23, 12.14], [-1.558, 0.7, 12.168], [-0.089, 3.557, 12.177], [3.208, 3.748, 12.335], [-2.816, 3.978, 12.284], [-6.577, 3.127, 12.502], [-0.443, 1.651, 14.233], [-3.088, 1.42, 14.334], [-0.103, 4.255, 14.594], [2.329, 4.557, 15.302], [4.606, 5.161, 15.921], [1.309, 2.43, 15.998], [-3.838, 5.317, 15.795], [-0.642, 8.003, 15.838], [-0.367, 1.226, 17.745], [2.79, 3.812, 17.874], [0.11, 3.78, 18.005], [-2.968, 1.026, 17.923], [4.416, 5.193, 19.918], [1.418, 2.38, 19.783], [-3.88, 5.381, 19.983], [-0.782, 7.952, 19.953]]}}, {"contact_face": "(001)", "contact_strains_percent": [4.4, -1.4], "area_angstrom2": 66.8, "formula": "Al72Cu20N72Te21", "electron_barrier_eV": 3.36, "hole_barrier_eV": 2.25, "interface_energy_J_per_m2": 1.81, "rough_electron_barrier_at_the_opposite_face_eV": 2.25, "k_mesh": [6, 2, 1], "largest_force_eV_per_angstrom": 0.117, "relaxation_settled": true, "thickest_mixed_layer_angstrom": 0.0, "contact_atoms": 41, "contact_atoms_over_3.6_angstrom_from_the_semiconductors": 27, "structure_from_the_learned_potential": {"lattice_angstrom": [[4.659, 2.69, 0.0], [-6.212, 10.759, 0.0], [0.227, 3.028, 38.06]], "species": ["Cu", "Cu", "Cu", "Te", "Cu", "Te", "Te", "Te", "Te", "Te", "Al", "Al", "Al", "Al", "Al", "Al", "Al", "Al", "N", "N", "N", "N", "N", "N", "N", "N", "Al", "Al", "Al", "Al", "Al", "Al", "Al", "Al", "N", "N", "N", "N", "N", "N", "N", "N", "Al", "Al", "Al", "Al", "Al", "Al", "Al", "Al", "N", "N", "N", "N", "N", "N", "N", "N", "Al", "Al", "Al", "Al", "Al", "Al", "Al", "Al", "N", "N", "N", "N", "N", "N", "N", "N", "Al", "Al", "Al", "Al", "Al", "Al", "Al", "Al", "N", "N", "N", "N", "N", "N", "N", "N", "Al", "Al", "Al", "Al", "Al", "Al", "Al", "Al", "N", "N", "N", "N", "N", "N", "N", "N", "Al", "Al", "Al", "Al", "Al", "Al", "Al", "Al", "N", "N", "N", "N", "N", "N", "N", "N", "Al", "Al", "Al", "Al", "Al", "Al", "Al", "Al", "N", "N", "N", "N", "N", "N", "N", "N", "Al", "Al", "Al", "Al", "Al", "Al", "Al", "Al", "N", "N", "N", "N", "N", "N", "N", "N", "Cu", "Cu", "Cu", "Cu", "Cu", "Te", "Te", "Te", "Te", "Te", "Cu", "Te", "Te", "Te", "Te", "Te", "Cu", "Cu", "Cu", "Cu", "Cu", "Cu", "Cu", "Cu", "Cu", "Cu", "Te", "Te", "Te", "Te", "Te"], "cartesian_positions_angstrom": [[-0.215, 9.885, -17.187], [-1.561, 5.996, -17.172], [-3.643, 10.929, -16.033], [1.43, 4.864, -12.596], [-3.009, 9.263, -14.14], [-3.14, 11.49, -12.91], [-0.179, 10.651, -12.915], [-1.176, 7.866, -12.907], [-2.278, 4.915, -12.715], [0.261, 1.494, -12.593], [-1.654, 2.644, -10.262], [-3.044, 5.348, -10.191], [-3.093, 10.812, -10.231], [-1.494, 8.066, -10.246], [-4.625, 8.091, -10.249], [-0.012, 0.075, -10.226], [0.019, 5.329, -10.24], [1.448, 2.652, -10.246], [1.522, 6.265, -9.593], [-3.059, 8.996, -9.742], [3.028, 3.542, -9.678], [-1.524, 11.702, -9.718], [0.054, 8.983, -9.698], [-0.089, 3.545, -9.667], [-1.507, 6.284, -9.661], [-4.647, 11.646, -9.613], [1.541, 6.268, -7.698], [-3.085, 8.978, -7.768], [3.076, 3.573, -7.737], [-1.542, 11.672, -7.758], [0.02, 8.974, -7.752], [-0.033, 3.572, -7.731], [-1.535, 6.278, -7.732], [-4.658, 11.655, -7.709], [-4.644, 8.084, -7.212], [3.09, 5.358, -7.16], [1.561, 8.078, -7.176], [4.647, 2.691, -7.182], [-1.54, 8.081, -7.198], [-3.086, 10.761, -7.192], [1.53, 2.687, -7.168], [-0.01, 5.363, -7.158], [-4.652, 8.074, -5.275], [-3.098, 10.757, -5.266], [1.554, 8.075, -5.259], [-1.549, 8.074, -5.27], [3.102, 5.372, -5.252], [-0.005, 5.375, -5.25], [-0.004, -0.003, -5.261], [1.547, 2.689, -5.255], [-1.548, 11.653, -4.696], [1.554, 0.891, -4.697], [-0.0, 8.972, -4.697], [-3.103, 8.966, -4.696], [1.549, 6.278, -4.69], [-1.554, 6.282, -4.69], [3.102, 3.58, -4.685], [-0.005, 3.582, -4.682], [-1.553, 11.656, -2.781], [1.553, 0.897, -2.781], [0.0, 8.966, -2.781], [-3.106, 8.966, -2.781], [1.553, 6.276, -2.781], [-1.553, 6.276, -2.781], [3.106, 3.586, -2.781], [0.0, 3.586, -2.781], [-4.659, 8.069, -2.193], [-3.106, 10.759, -2.193], [1.553, 8.069, -2.193], [-1.553, 8.069, -2.193], [3.106, 5.38, -2.193], [0.0, 5.38, -2.193], [0.0, 0.0, -2.193], [1.553, 2.69, -2.193], [-4.659, 8.069, -0.294], [-3.106, 10.759, -0.294], [1.553, 8.069, -0.294], [-1.553, 8.069, -0.294], [3.106, 5.38, -0.294], [0.0, 5.38, -0.294], [0.0, 0.0, -0.294], [1.553, 2.69, -0.294], [-1.553, 11.656, 0.294], [1.553, 0.897, 0.294], [0.0, 8.966, 0.294], [-3.106, 8.966, 0.294], [1.553, 6.276, 0.294], [-1.553, 6.276, 0.294], [3.106, 3.586, 0.294], [0.0, 3.586, 0.294], [-1.553, 11.656, 2.193], [1.553, 0.897, 2.193], [0.0, 8.966, 2.193], [-3.106, 8.966, 2.193], [1.553, 6.276, 2.193], [-1.553, 6.276, 2.193], [3.106, 3.586, 2.193], [0.0, 3.586, 2.193], [-4.659, 8.069, 2.781], [-3.106, 10.759, 2.781], [1.553, 8.069, 2.781], [-1.553, 8.069, 2.781], [3.106, 5.38, 2.781], [0.0, 5.38, 2.781], [0.0, 0.0, 2.781], [1.553, 2.69, 2.781], [-4.655, 8.07, 4.679], [-3.107, 10.76, 4.684], [1.558, 8.069, 4.682], [-1.551, 8.068, 4.678], [3.105, 5.379, 4.679], [0.001, 5.379, 4.683], [0.0, 0.003, 4.682], [1.551, 2.69, 4.677], [-1.551, 11.658, 5.26], [1.549, 0.905, 5.279], [0.003, 8.963, 5.263], [-3.101, 8.963, 5.272], [1.555, 6.272, 5.279], [-1.548, 6.275, 5.279], [3.099, 3.588, 5.276], [-0.002, 3.583, 5.283], [3.1, 3.585, 7.169], [0.005, 8.966, 7.155], [-0.0, 3.585, 7.178], [-1.559, 11.654, 7.152], [-1.545, 6.28, 7.182], [1.552, 6.272, 7.176], [-4.662, 11.662, 7.182], [-3.096, 8.965, 7.174], [-4.662, 8.066, 7.739], [4.646, 2.69, 7.746], [-1.55, 2.682, 7.795], [1.554, 8.068, 7.753], [1.549, 2.708, 7.816], [-1.531, 8.075, 7.78], [-3.109, 10.762, 7.732], [0.004, 5.365, 7.779], [-4.669, 8.112, 9.628], [3.051, 5.387, 9.683], [-6.178, 10.718, 9.634], [1.544, 2.647, 9.722], [-3.06, 5.363, 9.642], [-1.556, 8.063, 9.697], [-0.001, 5.422, 9.682], [-3.107, 10.759, 9.64], [1.541, 6.283, 10.252], [-3.108, 8.96, 10.161], [1.542, 0.879, 10.188], [-1.562, 11.643, 10.209], [0.046, 8.995, 10.242], [-1.549, 6.278, 10.216], [-0.034, 3.577, 10.301], [3.126, 3.571, 10.288], [1.28, 6.553, 12.179], [1.516, 0.528, 12.104], [-3.3, 9.108, 12.054], [-2.021, 11.516, 12.089], [-1.476, 6.185, 12.174], [0.537, 9.273, 12.308], [-0.373, 3.639, 12.379], [3.517, 3.434, 12.363], [-3.251, 10.587, 14.1], [-0.165, 6.63, 14.303], [-1.533, 8.688, 13.742], [0.048, 4.286, 17.69], [2.918, 3.247, 17.616], [-1.381, 9.181, 17.515], [1.829, 7.974, 17.485], [-4.877, 10.234, 17.695], [0.885, 6.243, 19.229], [-0.759, 2.411, 19.304], [-1.029, 11.022, 19.26], [-1.537, 7.117, 19.026], [1.77, 1.445, 19.223], [-1.581, 4.799, 19.838], [1.552, 3.84, 19.898], [-3.24, 8.957, 19.225], [0.594, 8.998, 19.404], [4.095, 2.585, 19.754], [-0.709, 6.608, 21.533], [2.146, 5.764, 21.572], [-2.424, 11.428, 21.512], [-3.753, 7.803, 21.531], [0.523, 1.814, 21.607]]}, "structure_relaxed_in_r2scan": {"lattice_angstrom": [[4.659, 2.69, 0.0], [-6.212, 10.759, 0.0], [0.169, 2.943, 38.092]], "species": ["Cu", "Cu", "Cu", "Te", "Cu", "Te", "Te", "Te", "Te", "Te", "Al", "Al", "Al", "Al", "Al", "Al", "Al", "Al", "N", "N", "N", "N", "N", "N", "N", "N", "Al", "Al", "Al", "Al", "Al", "Al", "Al", "Al", "N", "N", "N", "N", "N", "N", "N", "N", "Al", "Al", "Al", "Al", "Al", "Al", "Al", "Al", "N", "N", "N", "N", "N", "N", "N", "N", "Al", "Al", "Al", "Al", "Al", "Al", "Al", "Al", "N", "N", "N", "N", "N", "N", "N", "N", "Al", "Al", "Al", "Al", "Al", "Al", "Al", "Al", "N", "N", "N", "N", "N", "N", "N", "N", "Al", "Al", "Al", "Al", "Al", "Al", "Al", "Al", "N", "N", "N", "N", "N", "N", "N", "N", "Al", "Al", "Al", "Al", "Al", "Al", "Al", "Al", "N", "N", "N", "N", "N", "N", "N", "N", "Al", "Al", "Al", "Al", "Al", "Al", "Al", "Al", "N", "N", "N", "N", "N", "N", "N", "N", "Al", "Al", "Al", "Al", "Al", "Al", "Al", "Al", "N", "N", "N", "N", "N", "N", "N", "N", "Cu", "Cu", "Cu", "Cu", "Cu", "Te", "Te", "Te", "Te", "Te", "Cu", "Te", "Te", "Te", "Te", "Te", "Cu", "Cu", "Cu", "Cu", "Cu", "Cu", "Cu", "Cu", "Cu", "Cu", "Te", "Te", "Te", "Te", "Te"], "cartesian_positions_angstrom": [[-0.115, 9.86, -17.136], [-1.454, 5.953, -17.135], [-3.533, 10.87, -16.014], [1.498, 4.564, -12.468], [-2.895, 9.207, -14.057], [-3.253, 11.46, -12.931], [-0.189, 10.651, -12.967], [-1.19, 7.602, -12.888], [-2.341, 4.99, -12.743], [0.103, 1.137, -12.681], [-1.651, 2.628, -10.249], [-3.052, 5.341, -10.21], [-3.098, 10.817, -10.266], [-1.496, 8.042, -10.255], [-4.632, 8.08, -10.31], [-0.011, 0.068, -10.238], [0.019, 5.314, -10.252], [1.474, 2.721, -10.304], [1.514, 6.267, -9.586], [-3.063, 8.992, -9.752], [3.058, 3.541, -9.618], [-1.519, 11.69, -9.716], [0.045, 8.978, -9.699], [-0.098, 3.531, -9.648], [-1.513, 6.267, -9.642], [-4.645, 11.682, -9.654], [1.538, 6.264, -7.71], [-3.089, 8.975, -7.799], [3.084, 3.571, -7.732], [-1.54, 11.669, -7.786], [0.019, 8.971, -7.775], [-0.032, 3.562, -7.74], [-1.539, 6.268, -7.742], [-4.657, 11.668, -7.753], [-4.643, 8.08, -7.21], [3.087, 5.361, -7.14], [1.554, 8.074, -7.162], [4.662, 2.688, -7.175], [-1.543, 8.078, -7.198], [-3.091, 10.762, -7.201], [1.532, 2.685, -7.15], [-0.011, 5.357, -7.146], [-4.654, 8.073, -5.286], [-3.099, 10.757, -5.282], [1.552, 8.074, -5.261], [-1.552, 8.075, -5.279], [3.102, 5.372, -5.25], [-0.005, 5.372, -5.253], [0.002, -0.004, -5.269], [1.546, 2.685, -5.256], [-1.549, 11.652, -4.692], [1.558, 0.888, -4.687], [-0.002, 8.972, -4.691], [-3.105, 8.966, -4.694], [1.549, 6.278, -4.681], [-1.554, 6.284, -4.685], [3.105, 3.576, -4.68], [-0.004, 3.581, -4.673], [-1.553, 11.656, -2.781], [1.553, 0.897, -2.781], [0.0, 8.966, -2.781], [-3.106, 8.966, -2.781], [1.553, 6.276, -2.781], [-1.553, 6.276, -2.781], [3.106, 3.586, -2.781], [0.0, 3.586, -2.781], [-4.659, 8.069, -2.193], [-3.106, 10.759, -2.193], [1.553, 8.069, -2.193], [-1.553, 8.069, -2.193], [3.106, 5.38, -2.193], [0.0, 5.38, -2.193], [0.0, 0.0, -2.193], [1.553, 2.69, -2.193], [-4.659, 8.069, -0.294], [-3.106, 10.759, -0.294], [1.553, 8.069, -0.294], [-1.553, 8.069, -0.294], [3.106, 5.38, -0.294], [0.0, 5.38, -0.294], [0.0, 0.0, -0.294], [1.553, 2.69, -0.294], [-1.553, 11.656, 0.294], [1.553, 0.897, 0.294], [0.0, 8.966, 0.294], [-3.106, 8.966, 0.294], [1.553, 6.276, 0.294], [-1.553, 6.276, 0.294], [3.106, 3.586, 0.294], [0.0, 3.586, 0.294], [-1.553, 11.656, 2.193], [1.553, 0.897, 2.193], [0.0, 8.966, 2.193], [-3.106, 8.966, 2.193], [1.553, 6.276, 2.193], [-1.553, 6.276, 2.193], [3.106, 3.586, 2.193], [0.0, 3.586, 2.193], [-4.659, 8.069, 2.781], [-3.106, 10.759, 2.781], [1.553, 8.069, 2.781], [-1.553, 8.069, 2.781], [3.106, 5.38, 2.781], [0.0, 5.38, 2.781], [0.0, 0.0, 2.781], [1.553, 2.69, 2.781], [-4.657, 8.072, 4.682], [-3.109, 10.762, 4.689], [1.555, 8.068, 4.685], [-1.553, 8.07, 4.681], [3.105, 5.38, 4.683], [-0.001, 5.378, 4.69], [-0.002, 0.007, 4.686], [1.549, 2.693, 4.683], [-1.553, 11.663, 5.25], [1.548, 0.909, 5.27], [0.002, 8.964, 5.253], [-3.102, 8.965, 5.26], [1.555, 6.272, 5.271], [-1.551, 6.276, 5.268], [3.097, 3.592, 5.273], [-0.004, 3.583, 5.282], [3.1, 3.595, 7.175], [0.0, 8.966, 7.149], [-0.002, 3.585, 7.189], [-1.56, 11.66, 7.149], [-1.551, 6.282, 7.176], [1.552, 6.273, 7.176], [-4.662, 11.67, 7.182], [-3.099, 8.969, 7.169], [-4.665, 8.067, 7.71], [4.646, 2.698, 7.731], [-1.555, 2.69, 7.803], [1.55, 8.067, 7.739], [1.554, 2.714, 7.801], [-1.536, 8.074, 7.754], [-3.11, 10.767, 7.706], [0.0, 5.374, 7.754], [-4.675, 8.116, 9.606], [3.064, 5.397, 9.716], [-6.172, 10.736, 9.63], [1.556, 2.661, 9.721], [-3.074, 5.363, 9.638], [-1.573, 8.067, 9.676], [-0.006, 5.423, 9.655], [-3.107, 10.763, 9.621], [1.528, 6.286, 10.252], [-3.118, 8.969, 10.11], [1.558, 0.887, 10.162], [-1.566, 11.651, 10.161], [0.03, 9.0, 10.197], [-1.56, 6.281, 10.181], [-0.013, 3.6, 10.266], [3.143, 3.58, 10.294], [1.07, 6.43, 12.178], [1.509, 0.501, 12.101], [-3.343, 9.063, 12.021], [-2.017, 11.563, 12.066], [-1.604, 6.111, 12.152], [0.418, 9.232, 12.272], [-0.231, 3.893, 12.379], [3.559, 3.402, 12.381], [-3.176, 10.518, 14.064], [-0.294, 6.433, 14.396], [-1.664, 8.422, 13.694], [0.053, 4.19, 17.787], [2.951, 3.209, 17.693], [-1.345, 9.074, 17.608], [1.818, 7.812, 17.553], [-4.821, 10.146, 17.806], [0.85, 6.15, 19.335], [-0.686, 2.317, 19.395], [-0.974, 10.921, 19.357], [-1.54, 7.008, 19.091], [1.865, 1.349, 19.31], [-1.621, 4.702, 19.915], [1.596, 3.722, 19.955], [-3.199, 8.85, 19.301], [0.64, 8.925, 19.459], [4.162, 2.481, 19.799], [-0.691, 6.471, 21.635], [2.154, 5.618, 21.648], [-2.388, 11.338, 21.587], [-3.696, 7.69, 21.6], [0.539, 1.715, 21.673]]}}], "notes_on_the_results": {"notes": ["the learned potential has this contact's own cell up to 4% from r²SCAN's, so its choice of cells, and the strain energy that the interface energy rests on, are less sure"]}, "run_times": ["structure search with the learned potential PET-MAD, 2 runs (161 to 185 atoms): 661 to 891 s each on 16 vCPUs (AMD EPYC, Intel Xeon).", "r²SCAN relaxation in our DFT code, 2 runs (161 to 185 atoms): 249 to 570 s each on 16 vCPUs (AMD EPYC).", "r²SCAN single point in our DFT code (161 atoms): 673 s on 16 vCPUs (Intel Xeon).", "r²SCAN single point in our DFT code (185 atoms): 231 s on 16 vCPUs (AMD EPYC)."]}